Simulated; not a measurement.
{"material": "amorphous SiO₂/largely crystalline HfO₂ with an oxide layer of 50% Lu and 50% P", "family": "dipole layers between amorphous silica and largely crystalline hafnia", "design": {"dopant": "P", "codopant": "Lu", "share": 50}, "added_cations_1e14_per_cm2": {"Lu": 3.63, "P": 3.63}, "method": "Learned potentials made this structure. NEP89 quenched the two films, and PET-MAD relaxed them, and then, with every mass set to 25 u, melted the middle of the stack at 5000 K, held it at 3200 K for 4.5 ps, cooled it to 1400 K in 9 ps and then to 100 K, and relaxed it. r²SCAN at 500 eV (PAW, Γ point, dipole correction) then relaxed it for up to 12 steps, towards 0.12 eV/Å. Atoms tagged 0 stayed where the potentials put them, and those tagged 2 moved as one body. The undoped stacks' and crystalline oxides' values were calculated beforehand in the DFT code, with the same PAW files. A threshold shift is the vacuum step of a blank, which is the same stack with a layer of HfO₂, less this stack's. In trials with P alone, no chain of bonds joined the silica to the hafnia in 3 of 16 cells. The shift of such a cell is that of two separate faces with the oxide between them, and not of a bonded gate stack.", "check_against_measurements": "This method missed its check: for six elements, differences between mean shifts were 0.32 V off, where 0.25 was allowed and predicting no change gives 0.44. That supports a large change's direction, and not its size. The other quantities are unchecked. No measured shift was compared for Lu. No measured shift was compared for P.", "limits": "There is no silicon channel, gate metal or fixed charge, and the layer was put at the interface by hand. The potentials have no explicit long-range electrostatics. PET-MAD's energies favour large dipoles more than r²SCAN's do, so it probably exaggerates differences between layers. The slab's free faces can set its gap. The melt's height is fixed by an assumed volume for each oxide, which the added thickness mostly repeats.", "note": "This is one small glass. Its step scatters from glass to glass by 0.6 to 1.2 V, depending on the layer, so only the mean of many is a prediction. A state's shares are as the DFT code divides it among the atoms, and another division would give other shares.", "zero_of_the_shifts": "The blank only adds HfO₂ to HfO₂, which should shift nothing, yet its vacuum step lies 0.26 ± 0.05 V from that of the stack with no layer, for an unknown cause. So the zero of these shifts is unsure by about that much, and those from the blank were mostly more negative than the measured ones.", "threshold_shift_of_all_cells_V": {"mean": -0.295, "standard_error": 0.094, "cells": 126, "mean_from_the_stack_with_no_layer": -0.034}, "r2SCAN": {"vacuum_step_hafnia_less_silica_eV": -0.566, "slab_gap_eV": 4.225, "highest_filled_state_shares": {"Si": 0.0, "O": 0.95, "Hf": 0.04, "P": 0.0, "Lu": 0.0}, "lowest_empty_state_shares": {"Si": 0.0, "O": 0.4, "Hf": 0.6, "P": 0.0, "Lu": 0.0}, "threshold_shift_V": -0.913, "largest_force_left_eV_per_angstrom": 0.094, "dopants": {"Lu": {"effective_coordination_number": 5.26, "oxygen_bond_angstrom": 2.216, "share_of_its_oxygens_on_Si": 0.22, "share_of_its_oxygens_on_Hf": 0.5}, "P": {"effective_coordination_number": 3.93, "oxygen_bond_angstrom": 1.532, "share_of_its_oxygens_on_Si": 0.44, "share_of_its_oxygens_on_Hf": 0.19}}, "Si_O_Si_bridges": 41, "oxygens_on_one_Si": 14, "O_O_bonds": 0}, "structure_from_the_learned_potentials": {"cell_angstrom": [10.5, 10.5, 30.0], "elements": "Si O Si O O O O O O Si O O Si O O O Si O O O Si O O O Si O O O O O Si O Si Si Si Si Si Si O O O O O Si Si O O O Si O O Si O Si Si O O Si O Si O O O O Si O O O O O Si O O Hf O O O O O O O O Hf Hf O Hf O O Hf O O O O O O O O O Hf Hf Hf Hf Hf Hf Hf O Hf O O O O O Hf Hf Hf Hf O O O Hf O O O Hf O O O Hf O O O O O Hf Hf O O O O Hf O Hf O O P O O O O Lu O O O O O P O O Lu O O O P Lu Lu P O O", "tags": "001010011000010001111111000001010000111000110110110101100110010001101110211221221112112121212112221212111221111211212211222211222212122112121221111111111111111111111111", "positions_angstrom": [[4.132, 8.754, 6.099], [2.688, 8.373, 5.398], [0.749, 2.786, 11.179], [7.721, 10.191, 6.461], [9.154, 8.747, 14.728], [3.812, 10.216, 6.707], [1.936, 1.716, 6.218], [4.134, 2.517, 10.447], [4.089, 4.86, 12.373], [5.612, 3.394, 6.811], [0.353, 2.418, 8.308], [10.269, 0.332, 6.814], [8.254, 7.881, 8.635], [9.842, 3.082, 10.391], [8.756, 3.938, 8.07], [3.432, 5.638, 8.518], [9.342, 2.672, 8.901], [1.85, 6.055, 12.981], [2.941, 8.346, 12.083], [6.535, 1.631, 10.498], [3.989, 8.797, 10.931], [6.123, 4.129, 10.98], [8.824, 10.496, 18.938], [1.549, 6.779, 10.454], [0.407, 1.832, 6.769], [3.043, 1.366, 8.487], [9.001, 9.326, 8.618], [4.945, 4.82, 6.388], [0.233, 7.231, 5.719], [1.665, 1.53, 10.711], [9.237, 6.753, 6.158], [3.672, 7.948, 9.617], [8.638, 3.799, 6.443], [2.546, 6.866, 9.143], [3.883, 5.871, 6.963], [1.753, 7.31, 6.245], [1.649, 7.359, 12.025], [7.956, 0.352, 17.572], [3.802, 10.392, 10.637], [9.83, 2.774, 5.942], [2.514, 5.866, 6.067], [5.71, 3.415, 8.416], [8.722, 2.244, 14.185], [2.536, 4.613, 12.674], [7.04, 8.724, 6.242], [8.39, 1.548, 16.557], [1.721, 4.047, 11.376], [8.46, 1.379, 8.423], [5.644, 2.927, 10.003], [8.743, 1.338, 11.85], [4.424, 7.41, 6.988], [10.483, 9.123, 13.94], [5.634, 8.903, 5.437], [7.093, 8.268, 11.272], [7.231, 0.699, 11.645], [9.16, 6.843, 7.78], [8.917, 5.226, 5.73], [3.152, 1.28, 10.084], [7.575, 9.77, 10.97], [3.354, 1.25, 6.919], [6.888, 8.104, 7.763], [0.387, 8.23, 12.61], [7.098, 3.296, 6.146], [4.581, 2.198, 6.407], [8.854, 0.055, 7.573], [2.482, 3.466, 13.817], [5.926, 3.182, 13.53], [1.863, 7.658, 7.864], [7.692, 7.715, 12.706], [5.485, 8.352, 11.384], [5.623, 4.372, 12.518], [8.114, 7.74, 5.495], [9.111, 1.563, 24.548], [6.552, 0.048, 20.136], [7.84, 5.217, 20.961], [6.302, 1.561, 24.598], [9.112, 5.066, 24.546], [7.331, 8.722, 20.794], [1.372, 3.312, 22.787], [3.867, 8.562, 24.549], [6.545, 0.817, 18.283], [2.869, 4.748, 20.87], [3.446, 6.638, 20.245], [10.406, 10.31, 24.175], [6.099, 7.71, 14.577], [4.457, 2.949, 20.482], [3.862, 1.568, 24.544], [8.67, 3.589, 18.54], [7.739, 1.563, 23.075], [5.931, 3.9, 19.564], [3.903, 6.811, 22.589], [10.336, 2.057, 20.445], [9.117, 8.564, 24.549], [5.148, 1.199, 20.961], [5.341, 6.711, 20.01], [3.859, 5.066, 24.55], [6.301, 5.061, 24.6], [3.896, 3.319, 22.589], [6.753, 2.323, 15.161], [5.156, 6.812, 24.175], [5.648, 4.917, 17.921], [2.49, 5.063, 23.073], [8.65, 3.367, 20.408], [7.272, 6.861, 19.934], [1.816, 5.713, 17.413], [6.622, 3.313, 22.786], [10.408, 6.812, 24.171], [2.681, 4.549, 15.991], [4.704, 9.868, 19.196], [7.751, 1.564, 20.94], [1.466, 10.466, 19.569], [9.148, 3.311, 22.592], [10.455, 6.794, 20.528], [1.318, 3.355, 20.157], [7.738, 5.063, 23.075], [3.267, 10.403, 20.404], [9.151, 10.311, 22.591], [1.052, 5.063, 24.596], [3.723, 2.196, 18.824], [10.216, 10.454, 20.379], [1.051, 1.561, 24.602], [6.308, 8.564, 24.601], [6.625, 10.311, 22.783], [5.151, 3.313, 24.173], [2.298, 7.445, 16.449], [6.155, 3.682, 16.441], [6.627, 6.814, 22.788], [5.159, 10.311, 24.173], [1.375, 10.313, 22.787], [3.901, 10.309, 22.592], [1.157, 3.827, 18.263], [9.151, 6.814, 22.589], [2.569, 1.841, 21.039], [2.494, 8.564, 23.075], [2.488, 1.563, 23.076], [7.754, 9.391, 16.855], [10.46, 4.7, 20.715], [1.378, 6.814, 22.781], [10.371, 5.649, 16.748], [10.402, 3.311, 24.175], [3.769, 5.616, 18.296], [7.743, 8.563, 23.076], [1.058, 8.561, 24.598], [0.034, 8.64, 21.074], [2.387, 3.165, 15.377], [2.613, 9.895, 16.874], [0.281, 8.725, 17.11], [1.556, 6.638, 19.305], [9.166, 7.136, 19.118], [9.929, 3.53, 16.923], [0.963, 2.708, 15.637], [10.222, 0.222, 13.497], [0.209, 2.487, 12.707], [5.831, 0.682, 15.676], [6.428, 5.683, 13.056], [1.632, 8.836, 16.414], [2.89, 8.479, 20.964], [8.124, 6.257, 14.842], [9.008, 7.4, 16.816], [1.322, 9.135, 14.87], [6.706, 0.448, 13.134], [7.792, 7.382, 10.103], [9.558, 1.567, 13.14], [4.269, 0.788, 17.284], [7.063, 9.591, 14.808], [7.099, 6.787, 13.887], [3.434, 2.157, 15.763], [7.017, 6.355, 17.934]]}, "structure_after_r2SCAN": {"cell_angstrom": [10.5, 10.5, 30.0], "elements": "Si O Si O O O O O O Si O O Si O O O Si O O O Si O O O Si O O O O O Si O Si Si Si Si Si Si O O O O O Si Si O O O Si O O Si O Si Si O O Si O Si O O O O Si O O O O O Si O O Hf O O O O O O O O Hf Hf O Hf O O Hf O O O O O O O O O Hf Hf Hf Hf Hf Hf Hf O Hf O O O O O Hf Hf Hf Hf O O O Hf O O O Hf O O O Hf O O O O O Hf Hf O O O O Hf O Hf O O P O O O O Lu O O O O O P O O Lu O O O P Lu Lu P O O", "tags": "001010011000010001111111000001010000111000110110110101100110010001101110211221221112112121212112221212111221111211212211222211222212122112121221111111111111111111111111", "positions_angstrom": [[4.132, 8.754, 6.099], [2.688, 8.373, 5.398], [0.741, 2.83, 11.143], [7.721, 10.191, 6.461], [9.06, 8.774, 14.634], [3.812, 10.216, 6.707], [1.936, 1.716, 6.218], [4.13, 2.538, 10.451], [3.973, 5.075, 12.231], [5.612, 3.394, 6.811], [0.353, 2.418, 8.308], [10.269, 0.332, 6.814], [8.254, 7.881, 8.635], [9.822, 3.109, 10.375], [8.756, 3.938, 8.07], [3.432, 5.638, 8.518], [9.342, 2.672, 8.901], [1.688, 6.142, 12.922], [2.86, 8.404, 12.047], [6.581, 1.756, 10.471], [3.94, 8.822, 10.917], [6.022, 4.276, 10.868], [8.634, 10.611, 18.714], [1.501, 6.843, 10.413], [0.407, 1.832, 6.769], [3.043, 1.366, 8.487], [9.001, 9.326, 8.618], [4.945, 4.82, 6.388], [0.233, 7.231, 5.719], [1.66, 1.571, 10.693], [9.237, 6.753, 6.158], [3.664, 7.956, 9.605], [8.638, 3.799, 6.443], [2.546, 6.866, 9.143], [3.883, 5.871, 6.963], [1.753, 7.31, 6.245], [1.542, 7.458, 11.974], [7.747, 0.385, 17.37], [3.792, 10.417, 10.616], [9.83, 2.774, 5.942], [2.514, 5.866, 6.067], [5.71, 3.415, 8.416], [8.639, 2.484, 14.004], [2.439, 4.745, 12.566], [7.04, 8.724, 6.242], [8.181, 1.485, 16.249], [1.663, 4.132, 11.265], [8.46, 1.379, 8.423], [5.62, 2.989, 9.991], [8.794, 1.322, 11.779], [4.424, 7.41, 6.988], [10.378, 9.211, 13.866], [5.634, 8.903, 5.437], [7.032, 8.333, 11.24], [7.248, 0.793, 11.59], [9.16, 6.843, 7.78], [8.917, 5.226, 5.73], [3.146, 1.308, 10.085], [7.471, 9.842, 10.92], [3.354, 1.25, 6.919], [6.888, 8.104, 7.763], [0.278, 8.373, 12.488], [7.098, 3.296, 6.146], [4.581, 2.198, 6.407], [8.854, 0.055, 7.573], [2.444, 3.566, 13.664], [5.732, 3.266, 13.336], [1.863, 7.658, 7.864], [7.604, 7.823, 12.692], [5.429, 8.384, 11.381], [5.482, 4.507, 12.387], [8.114, 7.74, 5.495], [8.797, 1.695, 24.275], [6.275, 0.158, 19.929], [7.515, 5.329, 20.69], [5.988, 1.693, 24.325], [8.798, 5.198, 24.272], [7.088, 8.844, 20.559], [1.058, 3.444, 22.513], [3.553, 8.694, 24.276], [6.344, 0.897, 18.052], [2.569, 4.879, 20.631], [3.188, 6.786, 20.042], [10.092, 10.442, 23.901], [5.948, 7.729, 14.501], [4.179, 3.077, 20.22], [3.548, 1.7, 24.271], [8.434, 3.633, 18.249], [7.426, 1.695, 22.802], [5.676, 4.02, 19.31], [3.589, 6.943, 22.316], [10.04, 2.183, 20.242], [8.804, 8.696, 24.275], [4.87, 1.343, 20.734], [5.046, 7.056, 19.753], [3.545, 5.198, 24.276], [5.987, 5.193, 24.326], [3.583, 3.451, 22.316], [6.587, 2.31, 14.909], [4.842, 6.944, 23.902], [5.396, 4.93, 17.615], [2.177, 5.195, 22.8], [8.35, 3.489, 20.13], [6.97, 6.97, 19.673], [1.657, 5.762, 17.243], [6.308, 3.445, 22.512], [10.095, 6.944, 23.897], [2.607, 4.567, 15.873], [4.485, 9.984, 18.993], [7.452, 1.703, 20.676], [1.189, 10.612, 19.343], [8.834, 3.443, 22.318], [10.19, 6.927, 20.277], [1.01, 3.481, 19.97], [7.425, 5.195, 22.801], [3.0, 10.549, 20.14], [8.837, 10.443, 22.318], [0.739, 5.195, 24.323], [3.535, 2.248, 18.572], [9.965, 10.574, 20.184], [0.738, 1.693, 24.329], [5.994, 8.696, 24.327], [6.312, 10.443, 22.51], [4.838, 3.445, 23.899], [2.206, 7.474, 16.274], [5.969, 3.66, 16.184], [6.313, 6.946, 22.515], [4.845, 10.443, 23.9], [1.061, 10.445, 22.513], [3.588, 10.441, 22.319], [0.931, 3.9, 18.057], [8.838, 6.946, 22.315], [2.286, 1.987, 20.766], [2.18, 8.696, 22.802], [2.174, 1.695, 22.802], [7.535, 9.391, 16.721], [10.139, 4.839, 20.456], [1.064, 6.946, 22.508], [10.222, 5.712, 16.53], [10.088, 3.443, 23.902], [3.558, 5.66, 18.149], [7.43, 8.695, 22.803], [0.745, 8.693, 24.325], [-0.216, 8.755, 20.867], [2.281, 3.217, 15.207], [2.489, 9.916, 16.77], [0.172, 8.73, 16.96], [1.306, 6.755, 19.07], [8.884, 7.262, 18.88], [9.759, 3.606, 16.674], [0.835, 2.808, 15.412], [10.098, 0.344, 13.602], [0.226, 2.515, 12.666], [5.64, 0.68, 15.454], [6.342, 5.781, 12.913], [1.529, 8.857, 16.283], [2.6, 8.63, 20.702], [7.982, 6.279, 14.759], [8.872, 7.44, 16.639], [1.242, 9.183, 14.743], [6.726, 0.626, 13.092], [7.772, 7.428, 10.109], [9.521, 1.673, 13.1], [4.142, 0.823, 17.078], [6.927, 9.616, 14.69], [6.975, 6.84, 13.813], [3.28, 2.152, 15.548], [6.739, 6.361, 17.707]]}, "run_times": ["melt and quench of 2 cells with the learned potential PET-MAD, 64 runs (168 atoms): 2,691 to 5,800 s each on 4 vCPUs (AMD EPYC, Intel Xeon).", "r²SCAN relaxation, 128 runs (168 atoms): 142 to 1,393 s each on 16 vCPUs (AMD EPYC, Intel Xeon).", "HSE06 single point, 4 runs (168 atoms): 432 to 876 s each on 16 vCPUs (AMD EPYC, Intel Xeon)."]}